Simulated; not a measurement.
{"formula": "La2Pt6SiB", "space_group": "I4mm", "property": "orbital make-up of the electronic states", "method": {"name": "r²SCAN, with Löwdin's projections of the states", "program": "our DFT code", "known_error": "In our tests on 61 crystals, our DFT code and VASP agreed within 0.05 eV on a centre and 1 point on a share nine times in ten, but another choice of orbitals often changes a share by 10 to 60% of itself, and typically moves a centre by 0.1 eV, or by 0.3 for an early metal's d and 0.7 for a metal's p."}, "notes": ["Our DFT code projects the states on free atoms' orbitals, made orthogonal by Löwdin's method, and our own script averages over energy, so counts and shares are approximate.", "A shell's centre is the mean energy of the middle 80% of its filled states, over all its element's atoms, and its marks are the means around their 10% and 90% points. Its count includes its share of the bonds, so a formally empty shell has one too.", "Energies are from the Fermi level, and states are counted down to −12 eV, or −17 for La 5d, Si 3p and B 2p. A shell may have gaps between its marks, so its centre is a mean and needn't be a level. Weight in a distant band can pull a mark far out, and the centre too.", "Densities of states are of both spins, and are converged to about 5%, except beside narrow peaks and in dips. Those at the Fermi level are averaged over about 0.1 eV, so beside a steep edge they take in its tail.", "The rest of the states lies in shells that aren't named, such as most elements' outer s, or in no orbital, as between the atoms. Most metals' empty p shells aren't projected on, so their neighbours' counts and shares take in part of that weight.", "The d shell of La is wide enough to take in part of the neighbours' states, so its weight in the filled states and at the Fermi level can be too high.", "The f shell of La is empty in the free atom, so its count is mixed in from other states, and its weight in the filled states and at the Fermi level depends much on the projection.", "These states are calculated without spin–orbit coupling, which would split Pt 5d."], "structure": {"cell": {"a": 5.798, "c": 10.621}, "sites": [["La", "4b", 0, 0.5, 0], ["Pt", "2a", 0, 0, 0.0571], ["Pt", "2a", 0, 0, 0.5672], ["Pt", "8c", 0.2407, 0.2407, 0.7531], ["Si", "2a", 0, 0, 0.3508], ["B", "2a", 0, 0, 0.8573]], "relaxed_in": "r²SCAN", "starting_structure": "a calculated one from the Alexandria database"}, "values": {"filled_shells": {"La 5d": {"electrons_per_atom": 2.0, "centre_eV": -3.82, "lower_mark_eV": -7.0, "upper_mark_eV": -0.9}, "La 4f": {"electrons_per_atom": 0.2, "centre_eV": -2.88, "lower_mark_eV": -5.3, "upper_mark_eV": -0.8}, "Pt 5d": {"electrons_per_atom": 8.9, "centre_eV": -3.96, "lower_mark_eV": -6.1, "upper_mark_eV": -2.2}, "Si 3p": {"electrons_per_atom": 2.7, "centre_eV": -4.85, "lower_mark_eV": -7.2, "upper_mark_eV": -1.4}, "B 2p": {"electrons_per_atom": 2.4, "centre_eV": -4.67, "lower_mark_eV": -7.0, "upper_mark_eV": -1.4}}, "states_at_the_fermi_level_per_eV_per_atom": 0.45, "mean_states_per_eV_per_atom_in_ranges_from_the_fermi_level": {"−1.5 to 0 eV": 0.26, "−0.3 to 0 eV": 0.27, "0 to 0.3 eV": 0.61, "0 to 1.5 eV": 0.58}, "shares_at_the_fermi_level_percent": {"Pt 5d": 33, "La 5d": 25, "B 2p": 8, "Si 3p": 7, "La 4f": 3, "the rest": 24}, "states_at_the_fermi_level_per_eV_per_atom_of_its_element": {"La 5d": 0.56, "La 4f": 0.074, "Pt 5d": 0.24, "Si 3p": 0.33, "B 2p": 0.35}}, "ground_state": {"method": "r²SCAN", "program": "our DFT code", "energy_above_hull_meV_per_atom": 20, "magnetic_order": "none"}, "notes_on_the_results": {"notes": ["Within 1.5 eV of the Fermi level the density of states, per eV and atom and averaged over about 0.1 eV, is highest (0.69) at +0.90 eV. Within 1.5 eV of the Fermi level it is lowest (0.13) at −0.55 eV."]}, "run_times": {"this_property": ["Our DFT code, r²SCAN single point with density of states (10 atoms, 7×7×7 k-mesh, 13×13×13 k-mesh for the density of states): 33 s on 16 vCPUs (AMD EPYC)."]}}